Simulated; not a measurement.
{"formula": "Ag2P2O5F2", "space_group": "C2/c", "property": "Seebeck coefficient against doping and temperature", "of": {"carriers": "electrons"}, "method": {"name": "Boltzmann equation at a constant relaxation time, on HSE06's bands with spin–orbit coupling, as our own script fitted them to its levels and r²SCAN's", "program": "The DFT code and BoltzTraP2 26.3.1", "known_error": "In our only tests with gaps over 1 eV in r²SCAN, on three oxides and TiCoSb, whose gaps reach 2.2 eV, it fell short of all 14 measured coefficients, typically by a third."}, "notes": ["BoltzTraP2 interpolated the bands from 135 k-points that symmetry leaves distinct, and misses further points near the edges by about 1 meV.", "Each mass is that of one parabolic band with as many electrons and the same conductivity or Seebeck coefficient.", "The values without an axis are for grains of all orientations side by side. In so low a symmetry the axes are the conductivity's principal ones, which are found anew at each doping and temperature.", "While one sign of carrier conducts, the coefficient depends on how the relaxation time changes with energy, and not on its length. The second set of values has scattering in proportion to the density of states, which in doped crystals missed measurements by more, nearly always falling short, and sometimes had the wrong sign.", "The highest power factor is sought among the dopings of 10¹⁷ to 10²¹ per cm³ that give the coefficient the carriers' own sign, and leave the Fermi level within 0.5 eV of the gap.", "Doping only moves the Fermi level in the static crystal's bands, which is crude at 10²¹ per cm³. Phonon drag and polarons are left out, and whether the crystal can be so doped or so heated isn't calculated.", "The remaining notes are on the crystal's structure and ground state.", "r²SCAN+rVV10 puts Cu's and Ag's filled d levels too high, so such a compound's gap is typically 0.8 to 1.5 eV too narrow, and can close."], "caution": "Some of these results are doubtful; see the notes after them.", "values": {"net_doping_per_cm3": [1e+18, 1e+19, 1e+20, 1e+21], "seebeck_coefficient_microvolt_per_K": {"300 K": [-403, -212, -68, null], "600 K": [-493, -298, -124, null], "900 K": [-546, -350, -165, null]}, "seebeck_coefficient_with_scattering_by_density_of_states_microvolt_per_K": {"300 K": [-355, -170, -45, null], "600 K": [-446, -252, -89, null], "900 K": [-498, -302, -125, null]}, "seebeck_coefficient_by_axis_microvolt_per_K": {"best conducting": {"300 K": [-403, -212, -68, null], "600 K": [-493, -298, -124, null], "900 K": [-546, -350, -165, null]}, "second": {"300 K": [-404, -213, -68, null], "600 K": [-493, -298, -124, null], "900 K": [-547, -350, -166, null]}, "third": {"300 K": [-403, -212, -68, null], "600 K": [-493, -298, -124, null], "900 K": [-546, -349, -165, null]}}, "conductivity_over_relaxation_time_1e18_per_ohm_m_s": {"300 K": [0.056, 0.56, 5.4, null], "600 K": [0.055, 0.55, 5.4, null], "900 K": [0.054, 0.54, 5.3, null]}, "conductivity_over_relaxation_time_by_axis_1e18_per_ohm_m_s": {"best conducting": {"300 K": [0.06, 0.6, 5.8, null], "600 K": [0.059, 0.59, 5.8, null], "900 K": [0.058, 0.58, 5.7, null]}, "second": {"300 K": [0.057, 0.56, 5.5, null], "600 K": [0.056, 0.55, 5.4, null], "900 K": [0.054, 0.54, 5.3, null]}, "third": {"300 K": [0.052, 0.52, 5.0, null], "600 K": [0.051, 0.51, 5.0, null], "900 K": [0.05, 0.5, 4.9, null]}}, "fermi_level_above_the_conduction_band_bottom_eV": {"300 K": [-0.06, 0.01, 0.15, null], "600 K": [-0.17, -0.04, 0.14, null], "900 K": [-0.3, -0.12, 0.11, null]}, "conductivity_mass_in_electron_masses": {"300 K": [0.5, 0.5, 0.52, null], "600 K": [0.51, 0.51, 0.52, null], "900 K": [0.52, 0.52, 0.53, null]}, "seebeck_mass_in_electron_masses": {"300 K": [0.5, 0.5, 0.5, null], "600 K": [0.5, 0.5, 0.5, null], "900 K": [0.5, 0.5, 0.51, null]}, "highest_power_factor_over_relaxation_time_1e10_W_per_m_K2_s": {"300 K": 2.9, "600 K": 8.3, "900 K": 15}, "doping_at_that_power_factor_per_cm3": {"300 K": 3e+19, "600 K": 9e+19, "900 K": 2e+20}, "seebeck_coefficient_at_that_power_factor_microvolt_per_K": {"300 K": -130, "600 K": -131, "900 K": -134}, "gap_of_these_bands_eV": 3.89}, "structure": {"cell": {"a": 11.863, "b": 7.425, "c": 6.522, "beta": 90.94}, "sites": [["Ag", "8f", 0.1389, 0.1289, 0.3741], ["P", "8f", 0.1043, 0.2924, 0.8688], ["O", "4e", 0, 0.6158, 0.25], ["O", "8f", 0.0628, 0.177, 0.0388], ["O", "8f", 0.1864, 0.2136, 0.7233], ["F", "8f", 0.1559, 0.4684, 0.9595]], "relaxed_in": "r²SCAN+rVV10", "starting_structure": "a guess, made by putting other elements into another crystal's structure, and relaxing or resizing it with learned potentials"}, "ground_state": {"method": "r²SCAN+rVV10", "program": "dft", "energy_above_hull_meV_per_atom": 2, "magnetic_order": "none"}, "notes_on_the_results": {"notes": ["The bands are r²SCAN's, corrected by a fit to HSE06's own levels at 38 k-points. Near the edges the fit misses a point that is left out of it by about 1 meV, on average.", "The bands have a gap of 3.89 eV, against a gap of 2.49 eV in r²SCAN with spin–orbit coupling.", "Within 0.3 eV of their bottom, the conduction bands have minima at Γ (one valley).", "A null Seebeck coefficient at one doping is where the Fermi level would lie over 0.5 eV beyond the gap, which wasn't calculated."]}, "run_times": {"this_property": ["r²SCAN single point (22 atoms, 30 k-points): 13 s on 4 vCPUs (AMD EPYC).", "r²SCAN single point (22 atoms, 144 k-points): 11 s on 16 vCPUs (AMD EPYC).", "r²SCAN single point with band energies (22 atoms, 30 k-points, bands at 77 k-points): 8 s on 16 vCPUs (AMD EPYC).", "r²SCAN single point with band energies (22 atoms, 30 k-points, bands at 5 k-points): 9 s on 4 vCPUs (AMD EPYC).", "r²SCAN+SOC single point with band energies, 4 runs (22 atoms, 30 k-points): from 24 s (bands at 8 k-points) to 65 s (bands at 75 k-points) on 16 vCPUs, summing to 2.7 min.", "Gaussian-process model of a hybrid's correction to the bands, 3 runs: 1 to 2 s each on 4 vCPUs, summing to 5 s.", "HSE06+SOC single point with band energies, 4 runs (22 atoms, 18 k-points, light settings): from 45 s (bands at 6 k-points) to 2.1 min (bands at 9 k-points) on 32 vCPUs, summing to 5.4 min.", "BoltzTraP2, band interpolation and Boltzmann transport (22 atoms, 13 bands, 135 irreducible k-points): 5 s on 4 vCPUs (Intel Xeon).", "BoltzTraP2, band interpolation and search for valleys (22 atoms, 13 bands, 135 irreducible k-points): 2 s on 4 vCPUs (Intel Xeon).", "Together these used 3.7 vCPU-hours."]}}